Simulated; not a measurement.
{"formula": "Ag13Ga2", "space_group": "P-1", "property": "electric field gradients and quadrupole couplings", "method": {"name": "r²SCAN", "program": "dft", "known_error": "In our tests on 74 crystals, 83 quadrupole couplings of various elements lay typically 10% from the measured ones, and within 25% four times in five, though small ones can be far off."}, "notes": ["The gradients are for atoms at rest. Vzz is the tensor's principal value of largest size. A coupling is the size of eQVzz/h, for the isotope's tabulated quadrupole moment Q (Stone, IAEA, INDC(NDS)-0833, 2021). A site's number counts its element's sites in the structure's order."], "caution": "Some of these results are doubtful; see the notes after them.", "values": {"sites": {"Ag1": {"Vzz_1e21_V_per_m2": -2.01, "asymmetry": 0.51}, "Ag2": {"Vzz_1e21_V_per_m2": 1.09, "asymmetry": 0.44}, "Ag3": {"Vzz_1e21_V_per_m2": null}, "Ag4": {"Vzz_1e21_V_per_m2": 1.08, "asymmetry": 0.36}, "Ag5": {"Vzz_1e21_V_per_m2": null}, "Ag6": {"Vzz_1e21_V_per_m2": null}, "Ag7": {"Vzz_1e21_V_per_m2": 0.89, "asymmetry": 0.15}, "Ga": {"Vzz_1e21_V_per_m2": -1.42, "asymmetry": 0.79, "Vzz_axis": "at 46° to its shortest bond (to Ag)", "isotope": "69Ga", "quadrupole_coupling_size_MHz": 5.88, "highest_NQR_line_MHz": 3.23}}}, "structure": {"cell": {"a": 5.019, "b": 7.08, "c": 7.674, "alpha": 109.17, "beta": 95.58, "gamma": 89.51}, "sites": [["Ag", "1a", 0, 0, 0], ["Ag", "2i", 0.1376, 0.2566, 0.7907], ["Ag", "2i", 0.1992, 0.4007, 0.1961], ["Ag", "2i", 0.2644, 0.5265, 0.5984], ["Ag", "2i", 0.3324, 0.6645, 0.0017], ["Ag", "2i", 0.3854, 0.8045, 0.406], ["Ag", "2i", 0.4707, 0.9297, 0.7997], ["Ga", "2i", 0.0699, 0.1385, 0.3939]], "relaxed_in": "r²SCAN", "starting_structure": "a calculated one from the Alexandria database"}, "ground_state": {"method": "r²SCAN", "program": "dft", "energy_above_hull_meV_per_atom": 11, "magnetic_order": "none"}, "notes_on_the_results": {"notes": ["In 10²¹ V/m², Vzz comes out as +0.84 (asymmetry 0.19) at Ag3, −0.45 (asymmetry 0.06) at Ag5 and +0.45 (asymmetry 1.00) at Ag6. That isn't given as a value, since it changes much with the k-points.", "At Ga, a coarser mesh of k-points changes the gradient by 11%.", "By Löwdin's projections, Ga's p orbital along the axis of Vzz holds 0.96 electrons, and the two across it 0.88 each on average. These counts move charge from anions to cations, so they compare only between sites with like neighbours, and to about 0.03 electron. In our tests an imbalance of under 0.2 electron followed the gradient poorly.", "At Ag1, Ag2, Ag4 and Ag7, a coarser mesh of k-points may change the gradient by up to a quarter, or by 0.04 × 10²¹ V/m² where it is small.", "Where the asymmetry is near 1, Vzz's sign and axis say little."]}, "run_times": {"this_property": ["r²SCAN single point with electric field gradients, 2 runs (15 atoms): 38 s (360 k-points) and 82 s (792 k-points) on 16 vCPUs (Intel Xeon).", "r²SCAN single point (15 atoms, 360 k-points): 87 s on 16 vCPUs (Intel Xeon).", "Together these used 55 vCPU-minutes."]}}